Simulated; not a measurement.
{"formula": "MnFe6Si", "space_group": "Cmmm", "property": "electric field gradients and quadrupole couplings", "method": {"name": "r²SCAN", "program": "dft", "known_error": "In our tests on 74 crystals, none a known magnet or with a U, 83 quadrupole couplings lay typically 10% from the measured ones, but small ones can be far off, and in four salts with nearly degenerate d orbitals Fe's Mössbauer splittings were mostly 1.6 to 3 times too large."}, "notes": ["The gradients are for atoms at rest. Vzz is the tensor's principal value of largest size. A coupling is the size of eQVzz/h, for the isotope's tabulated quadrupole moment Q (Stone, IAEA, INDC(NDS)-0833, 2021). A site's number counts its element's sites in the structure's order.", "The gradients are those of the magnetic state, whose order, uneven filling of the orbitals or slight distortion can give a site a gradient or an asymmetry that the structure's symmetry forbids. Where it makes a site's atoms differ, the largest is given. An NQR line leaves out the hyperfine field of that order, which would split it.", "The remaining notes are on the crystal's structure and ground state.", "r²SCAN puts the magnetic metals Cr, Fe and Co too low in energy beside many of their compounds, so one that has been made can seem unstable, most of all where that element is among its competing phases.", "r²SCAN can give a metal moments that are too large, or that the real one lacks, and can choose the wrong order."], "caution": "Some of these results are doubtful; see the notes after them.", "structure": {"cell": {"a": 7.136, "b": 10.218, "c": 10.198}, "sites": [["Mn", "4i", 0, 0.2441, 0], ["Mn", "4k", 0, 0, 0.248], ["Fe", "2a", 0, 0, 0], ["Fe", "2b", 0.5, 0, 0], ["Fe", "2c", 0.5, 0, 0.5], ["Fe", "2d", 0, 0, 0.5], ["Fe", "8n", 0, 0.2497, 0.253], ["Fe", "16r", 0.2442, 0.3757, 0.1268], ["Fe", "16r", 0.2462, 0.3748, 0.3762], ["Si", "4j", 0, 0.2448, 0.5], ["Si", "4l", 0, 0.5, 0.2491]], "relaxed_in": "r²SCAN", "starting_structure": "a calculated one from the Alexandria database"}, "values": {"sites": {"Mn1": {"Vzz_1e21_V_per_m2": -0.17, "asymmetry": 0.27, "Vzz_axis": "along b (towards a neighbouring Fe)", "isotope": "55Mn", "quadrupole_coupling_size_MHz": 1.39, "highest_NQR_line_MHz": 0.412}, "Mn2": {"Vzz_1e21_V_per_m2": 0.34, "asymmetry": 0.66, "Vzz_axis": "along a", "isotope": "55Mn", "quadrupole_coupling_size_MHz": 2.7, "highest_NQR_line_MHz": 0.754}, "Fe1": {"Vzz_1e21_V_per_m2": -4.29, "asymmetry": 0.21}, "Fe2": {"Vzz_1e21_V_per_m2": -4.41, "asymmetry": 0.64}, "Fe3": {"Vzz_1e21_V_per_m2": -5.87, "asymmetry": 0.11}, "Fe4": {"Vzz_1e21_V_per_m2": -4.82, "asymmetry": 0.52}, "Fe5": {"Vzz_1e21_V_per_m2": -4.65, "asymmetry": 0.13}, "Fe6": {"Vzz_1e21_V_per_m2": -4.76, "asymmetry": 0.27}, "Fe7": {"Vzz_1e21_V_per_m2": -5.41, "asymmetry": 0.3}, "Si1": {"Vzz_1e21_V_per_m2": -0.32, "asymmetry": 0.77}, "Si2": {"Vzz_1e21_V_per_m2": 0.25, "asymmetry": 0.62}}}, "ground_state": {"method": "r²SCAN", "program": "dft", "energy_above_hull_meV_per_atom": 84, "magnetic_order": "ferrimagnetic"}, "notes_on_the_results": {"notes": ["At Mn1, a coarser mesh of k-points changes the gradient by 11%.", "At Mn2, a coarser mesh of k-points changes the gradient by 7%.", "By Löwdin's projections, Mn1's d orbitals hold 5.52 electrons, and dxy + dx²−y² − (dxz + dyz)/2 − dz² is 0.00, with z along the axis of Vzz; Mn2's d orbitals hold 5.51 electrons, and dxy + dx²−y² − (dxz + dyz)/2 − dz² is 0.00, with z along the axis of Vzz. These counts move charge from anions to cations, so they compare only between sites with like neighbours, and to about 0.03 electron. A positive imbalance makes Vzz more positive, but uneven p orbitals, which aren't counted, often outweigh it.", "At Fe1, Fe2, Fe3, Fe4, Fe5, Fe6, Fe7, Si1 and Si2, a coarser mesh of k-points may change the gradient by up to a quarter, or by 0.04 × 10²¹ V/m² where it is small."]}, "run_times": {"this_property": ["r²SCAN single point with electric field gradients, 2 runs (32 atoms, spin-polarised): 95 s (144 k-points) and 2.9 min (288 k-points) on 16 vCPUs (AMD EPYC).", "r²SCAN single point (32 atoms, 256 k-points, spin-polarised): 3.5 min on 16 vCPUs (AMD EPYC).", "Together these used 2.1 vCPU-hours."]}}